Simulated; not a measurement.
{"formula": "RuSe2", "space_group": "Pa-3", "property": "relaxed structure and ground state", "method": {"name": "optB88-vdW", "program": "VASP 6.6.1", "in_general": "The crystal is relaxed with density functional theory in VASP, a plane-wave PAW code, using optB88-vdW, a nonlocal van der Waals functional, with spin. DFT starts from a learned potential's guess (PET-MAD or PET-OMat) where that lies near the starting structure, and from the starting structure too where the guess goes far. A few collinear magnetic orders are tried wherever a moment survives, and the relaxation keeps the starting symmetry unless such an order lowers it. All this is at 0 K, for perfectly ordered crystals, without zero-point energy, spin–orbit coupling or a Hubbard U. VASP gives the energies, forces and stresses, and our own optimiser moves the atoms and the cell, with the stress corrected for the finite cutoff."}, "values": {"volume_Å3_per_atom": 18.2, "density_g_per_cm3": 7.88, "formation_energy_eV_per_atom": -0.424, "band_gap_eV": 0.24, "least_direct_gap_eV": 0.57, "magnetic_order": "none"}, "structure": {"cell": {"a": 6.023}, "sites": [["Ru", "4a", 0, 0, 0], ["Se", "8c", 0.3786, 0.3786, 0.3786]], "relaxed_in": "optB88-vdW", "starting_structure": "a measured one from the Crystallography Open Database", "before_relaxation": {"space_group": "Pa-3", "cell": {"a": 5.934}, "sites": [["Ru", "4a", 0, 0, 0], ["Se", "8c", 0.3807, 0.3807, 0.3807]]}}, "measured": ["Measured at an unlisted temperature: a = 5.934 Å (Lutz et al., Acta Crystallographica C, 1990; COD 9014395). The relaxed volume is 4.6% larger. In the measured cell, the relaxed fractional coordinates put every atom within 0.03 Å of its measured place."], "notes_on_the_results": {"notes": ["Relaxed RuSe₂: space group Pa-3, 12 atoms in the primitive cell, 18.20 Å³ per atom, 7.88 g/cm³", "Neighbours: Ru has 6 Se at 2.50 Å [RuSe₆ octahedron, angles 85 to 95°]. Se has 3 Ru at 2.50 Å and 1 Se at 2.53 Å.", "Formation energy: −0.424 eV per atom, from hcp Ru (space group P6_3/mmc) and trigonal Se (space group P3_121).", "Magnetism: no moments survive from a start with parallel spins.", "Band gap (optB88-vdW): 0.24 eV, indirect, from a point near k = (0.4, 0, 0) to Γ. The least direct gap is 0.57 eV, at Γ. Here k is in the reciprocal axes of the conventional cell."]}, "run_times": {"this_calculation": ["VASP, optB88-vdW single point, 3 runs (12 atoms): from 33 s (5×5×5 k-mesh) to 46 s (128 k-points) on 16 vCPUs, summing to 2.0 min.", "The learned potential PET-OMat, finite-difference Hessian to precondition DFT's relaxation (12 atoms): 7 s on 4 vCPUs (Intel Xeon).", "VASP, optB88-vdW relaxation (12 atoms, 54 k-points, 3 steps): 80 s on 16 vCPUs (Intel Xeon).", "VASP, optB88-vdW single point with band energies (12 atoms, 5×5×5 k-mesh, bands at 60 k-points): 75 s on 16 vCPUs (AMD EPYC).", "Together these used 75 vCPU-minutes."]}}